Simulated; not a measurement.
{"formula": "La2Pt2O7", "space_group": "Fd-3m", "property": "Bader charges", "method": {"name": "r²SCAN, with Bader's analysis of the density", "program": "our DFT code", "known_error": "In our tests on over 100 crystals, our DFT code's and VASP's mean charges of an element differed by 0.01 e in the median, and by about 0.3 e at most, in perchlorates, where our DFT code's match a calculation with all the electrons."}, "notes": ["Sites are numbered by element in the order of the structure's list, and are given only where an element's atoms differ by 0.05 e or more.", "A Bader charge is not an oxidation state: in a salt it's usually smaller, and in an alloy it also counts how the atoms share the space.", "Our own script averages the atoms' charges, and gives any maximum of the density on a bond between two like atoms of a non-metal or metalloid to those atoms.", "The values leave out spin–orbit coupling.", "The remaining notes are on the crystal's structure and ground state.", "In our tests on compounds of Rh, Ir, Pd, Pt or Au with oxygen or a halogen, the gap in r²SCAN was typically 30 to 50% narrower than HSE06's, which may itself be too wide."], "values": {"mean_charges_e": {"La": 2.17, "Pt": 1.61, "O": -1.08}, "charges_of_unlike_sites_e": {"O1": -1.36, "O2": -1.03}, "mean_basin_volumes_Å3": {"La": 17.4, "Pt": 13.4, "O": 12.1}}, "structure": {"origin_choice": 2, "cell": {"a": 10.541}, "sites": [["La", "16c", 0, 0, 0], ["Pt", "16d", 0.5, 0.5, 0.5], ["O", "8a", 0.125, 0.125, 0.125], ["O", "48f", 0.4188, 0.125, 0.125]], "relaxed_in": "r²SCAN", "starting_structure": "a calculated one from the Materials Project"}, "ground_state": {"method": "r²SCAN", "program": "our DFT code", "energy_above_hull_meV_per_atom": 1, "magnetic_order": "none"}, "run_times": {"this_property": ["Our DFT code, r²SCAN single point with Bader charges (22 atoms, 5×5×5 k-mesh): 17 s on 4 vCPUs (AMD EPYC)."]}}